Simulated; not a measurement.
{"formula": "Ag2InGaTe4", "space_group": "I-4", "property": "point defect", "of": {"defect": "In on Ag's site", "site": ["Ag", "2a", 0, 0, 0]}, "method": {"name": "HSE06 supercell at one k-point, with the atoms held where r²SCAN+rVV10 left them after a search in PBEsol, and corrected for its size", "program": "VASP 6.6.1, with our DFT code for the band gap and the permittivities, and pydefect 0.10.1 for the correction", "known_error": "This sort of defect wasn't checked systematically, but donors' levels deeper than 0.1 eV were 0.3 eV from measured ones on average, and anion vacancies' 0.5 eV."}, "notes": ["Charges from +2 to −2 were calculated, in a supercell of 48 atoms whose images lie 11.9 Å apart. There, at one mean-value k-point, away from Γ, VASP relaxed 19 defect structures with PBEsol, and then, with r²SCAN+rVV10, the best at each charge that the defect held. A relaxation stops, often at its first step in the second functional, once it is predicted to gain under 4 meV more in the first or 8 meV in the second, and that gain is counted. One that runs out of steps may have up to 50 meV left. The size correction (after Kumagai and Oba) uses a static permittivity of 11.9 to 12.5 by axis. Of two sites it is on the one that is lowest at a charge of +2, by 0.03 eV in PBEsol. Its other charges were started only there, and on another site its levels may differ.", "The remaining notes are on the crystal's structure and ground state.", "r²SCAN+rVV10 puts Cu's and Ag's filled d levels too high, so such a compound's gap is typically 0.6 to 1.1 eV too narrow, and can close.", "With spin–orbit coupling a gap in r²SCAN+rVV10 is usually too narrow, so it needn't be nearer the real one than the gap without."], "caution": "Some of these results are doubtful; see the notes after them.", "values": {"host_band_gap_eV": 1.13, "stable_charges": [2, 0], "further_charges_may_be_stable": true, "transition_levels": [{"charges": "+2/0", "above_valence_band_eV": 0.9, "below_conduction_band_eV": 0.23}]}, "structure": {"cell": {"a": 6.398, "c": 12.418}, "sites": [["Ag", "2a", 0, 0, 0], ["Ag", "2c", 0, 0.5, 0.25], ["In", "2b", 0, 0, 0.5], ["Ga", "2d", 0, 0.5, 0.75], ["Te", "8g", 0.2373, 0.2573, 0.8697]], "relaxed_in": "r²SCAN+rVV10", "starting_structure": "a calculated one from the Materials Project"}, "ground_state": {"method": "r²SCAN+rVV10", "program": "our DFT code", "energy_above_hull_meV_per_atom": 2, "magnetic_order": "none"}, "notes_on_the_results": {"notes": ["VASP then ran HSE06 on four of the defect's structures and on the perfect cell, with the atoms held. Those are the states that were stable in r²SCAN or might become so, and the hybrid hasn't tested any other charge. The valence-band top is the perfect cell's highest level, moved by r²SCAN's step from its k-point to the true top, and the gap of 1.1 eV is HSE06's by our DFT code. These values leave out spin–orbit coupling, which narrows the ground state's gap by 0.19 eV.", "As the Fermi level rises through the gap, the defect's charge goes from +2 to 0. (+2/0) lies 0.90 eV above the valence-band top and 0.23 eV below the conduction-band bottom. It takes more than one electron at once, but there the charge +1 lies 0.10 eV higher, so near that a negative U isn't shown. No negative state was found to be stable in the gap.", "Counting from the valence-band top, the study from r²SCAN+rVV10's energies, in the same gap, has (+2/0) at 0.81 eV.", "At a charge of +2, it has 4 Te at 2.81 Å, where Ag had 4 Te at 2.76 Å. At a charge of 0, it has 1 Ag at 2.95 Å, 4 Te at 2.97 to 3.51 Å, 1 In at 3.25 Å and 1 Ga at 3.25 Å, where Ag had 4 Te at 2.76 Å (of which 1 Te is now 4.36 Å away), and lies 2.0 Å off the site.", "At a charge of −2 at least one starting structure didn't settle, or rearranged the whole cell, and is left out.", "At a charge of 0 it has moved so far that it is really an interstitial beside a vacancy. Only the nearest neighbours are listed, so longer bonds may be left out."]}, "run_times": {"this_property": ["Our DFT code, r²SCAN single point, 2 runs (8 atoms): 10 s (36 k-points) and 18 s (144 k-points) on 4 vCPUs (AMD EPYC).", "Our DFT code, r²SCAN single point with band energies, 3 runs (8 atoms): from 9 s (75 k-points, bands at 4 k-points) to 27 s (5×5×5 k-mesh, bands at 80 k-points) on 4 vCPUs (AMD EPYC), summing to 49 s.", "Our DFT code, HSE06 single point, 2 runs (8 atoms, 75 k-points): 35 to 38 s each on 16 vCPUs (AMD EPYC).", "Our DFT code, r²SCAN DFPT Γ-point phonons, permittivity and Born charges with their ground state (8 atoms, 144 k-points, further k-points of its own for the field's response): 1.9 min on 16 vCPUs (AMD EPYC).", "pydefect, finite-size charge corrections, 28 runs: 2 to 3 s each on 4 vCPUs (AMD EPYC), summing to 76 s.", "Its runs, timed or not, include those on the perfect crystal, and the semilocal search for the defect's structures."]}}